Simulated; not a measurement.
{"formula": "IrPdIn2", "space_group": "P4/mmm", "property": "Mössbauer parameters", "of": {"nucleus": "193Ir"}, "method": {"name": "r²SCAN", "program": "dft", "known_error": "These runs use's own PAW data, which differ from the ground state's."}, "notes": ["Spin–orbit coupling is left out, which can move the gradients at and beside Ir and In. In our tests it moved some heavy elements' by next to nothing, and Bi's in Bi₂Se₃ by over half."], "structure": {"cell": {"a": 4.709, "c": 3.081}, "sites": [["Ir", "1a", 0, 0, 0], ["Pd", "1c", 0.5, 0.5, 0], ["In", "2e", 0, 0.5, 0.5]], "relaxed_in": "r²SCAN", "starting_structure": "a calculated one from the Alexandria database"}, "values": {"sites": {"Ir": {"isomer_shift_mm_per_s": -1.42, "quadrupole_splitting_mm_per_s": -0.77, "Vzz_1e21_V_per_m2": -4.99, "asymmetry": 0, "Vzz_axis": "along c (towards a neighbouring Ir)"}}}, "ground_state": {"method": "r²SCAN", "program": "dft", "energy_above_hull_meV_per_atom": 55, "magnetic_order": "none"}, "notes_on_the_results": {"notes": ["The parameters are for atoms at rest. Velocities are for the γ ray of 73 keV. The splitting has the sign of eQVzz, for the ground level's tabulated quadrupole moment Q of +751 mb (Stone, IAEA, INDC(NDS)-0833, 2021).", "By Löwdin's projections in the DFT code, Ir's d orbitals hold 8.28 electrons, and dxy + dx²−y² − (dxz + dyz)/2 − dz² is +0.11, with z along the axis of Vzz. These counts move charge from anions to cations, so they compare only between sites with like neighbours, and to about 0.03 electron. A positive imbalance makes Vzz more positive, but uneven p orbitals, which aren't counted, often outweigh it.", "The isomer shift is against Ir metal, from the density at the nucleus by a straight line that is fitted to the measured shifts of 7 sites. So few sites make the known error itself unsure, and five of them are complex ions, which we calculated in salts of our own choice."]}, "run_times": {"this_property": ["r²SCAN single point with electric field gradients (4 atoms, 14,450 k-points): 54 s on 4 vCPUs (Intel Xeon).", "r²SCAN single point with electric field gradients on a coarser k-mesh as a check (4 atoms, 5,746 k-points): 23 s on 4 vCPUs (Intel Xeon).", "r²SCAN single point (4 atoms, 2,940 k-points): 13 s on 4 vCPUs (AMD EPYC).", "Together these used 6.0 vCPU-minutes."]}}